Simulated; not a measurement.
{"material": "amorphous SiO₂/largely crystalline HfO₂ with an oxide layer of Lu", "family": "dipole layers between amorphous silica and largely crystalline hafnia", "design": {"dopant": "Lu", "codopant": null, "share": 50}, "added_cations_1e14_per_cm2": {"Lu": 7.26}, "method": "Learned potentials made this structure. NEP89 quenched the two films, and PET-MAD relaxed them, and then, with every mass set to 25 u, melted the middle of the stack at 5000 K, held it at 3200 K for 4.5 ps, cooled it to 1400 K in 9 ps and then to 100 K, and relaxed it. r²SCAN at 500 eV (PAW, Γ point, dipole correction) then relaxed it for up to 12 steps, towards 0.12 eV/Å. Atoms tagged 0 stayed where the potentials put them, and those tagged 2 moved as one body. The undoped stacks' and crystalline oxides' values were calculated beforehand in the DFT code, with the same PAW files. A threshold shift is the vacuum step of a blank, which is the same stack with a layer of HfO₂, less this stack's.", "check_against_measurements": "This method missed its check: for six elements, differences between mean shifts were 0.32 V off, where 0.25 was allowed and predicting no change gives 0.44. That supports a large change's direction, and not its size. The other quantities are unchecked. No measured shift was compared for Lu.", "limits": "There is no silicon channel, gate metal or fixed charge, and the layer was put at the interface by hand. The potentials have no explicit long-range electrostatics. PET-MAD's energies favour large dipoles more than r²SCAN's do, so it probably exaggerates differences between layers. The slab's free faces can set its gap. The melt's height is fixed by an assumed volume for each oxide, which the added thickness mostly repeats.", "note": "This is one small glass. Its step scatters from glass to glass by 0.6 to 1.2 V, depending on the layer, so only the mean of many is a prediction. A state's shares are as the DFT code divides it among the atoms, and another division would give other shares.", "zero_of_the_shifts": "The blank only adds HfO₂ to HfO₂, which should shift nothing, yet its vacuum step lies 0.26 ± 0.05 V from that of the stack with no layer, for an unknown cause. So the zero of these shifts is unsure by about that much, and those from the blank were mostly more negative than the measured ones. This layer's mean shift is negative from the blank and positive from the stack with no layer, so the calculation doesn't show which way it moves a threshold.", "threshold_shift_of_all_cells_V": {"mean": -0.252, "standard_error": 0.076, "cells": 128, "mean_from_the_stack_with_no_layer": 0.013}, "r2SCAN": {"vacuum_step_hafnia_less_silica_eV": -0.131, "slab_gap_eV": 4.125, "highest_filled_state_shares": {"O": 0.88, "Si": 0.0, "Hf": 0.04, "Lu": 0.08}, "lowest_empty_state_shares": {"O": 0.68, "Si": 0.22, "Hf": 0.03, "Lu": 0.07}, "threshold_shift_V": -0.923, "largest_force_left_eV_per_angstrom": 0.107, "dopants": {"Lu": {"effective_coordination_number": 5.03, "oxygen_bond_angstrom": 2.208, "share_of_its_oxygens_on_Si": 0.36, "share_of_its_oxygens_on_Hf": 0.64}}, "Si_O_Si_bridges": 44, "oxygens_on_one_Si": 8, "O_O_bonds": 0}, "structure_from_the_learned_potentials": {"cell_angstrom": [10.5, 10.5, 29.0], "elements": "O Si O O O Si Si Si Si O O Si O O Si O O Si O O O Si O O O O O Si Si Si O O O O O Si O Si O Si O O O Si Si O O O Si Si O O Si O Si O O O O O O Si O O Si O O O O O O Si Hf O O Hf O Hf O Hf O O Hf O Hf O O O O O Hf Hf Hf O O Hf O O O Hf O Hf O Hf O O O O Hf Hf Hf Hf O Hf O O O Hf O O O O O Hf O Hf O O O O Hf O O O O Hf O O O O O Hf O O O O O O Lu O Lu Lu O Lu O O Lu Lu O Lu O Lu O O", "tags": "00010110100001111010110111100011010001011100000110011110100001100101011122221121112222111111222122112222111122111222211221212211111221112122221111111111111111111111", "positions_angstrom": [[9.705, 2.914, 5.236], [5.353, 4.503, 6.647], [2.316, 9.972, 5.761], [5.614, 3.946, 10.617], [0.91, 6.389, 7.577], [8.47, 6.169, 12.432], [4.556, 8.945, 12.63], [0.956, 6.766, 5.978], [2.316, 7.534, 11.525], [6.154, 0.969, 7.842], [7.594, 1.298, 5.674], [10.492, 2.656, 8.386], [0.578, 3.699, 7.291], [7.533, 8.71, 9.99], [4.419, 2.8, 10.785], [1.75, 7.283, 10.037], [2.074, 10.33, 10.314], [9.18, 1.547, 6.013], [5.306, 10.012, 9.95], [6.654, 5.392, 6.268], [0.752, 4.212, 11.971], [2.073, 10.242, 11.948], [1.204, 1.643, 8.764], [1.387, 0.852, 12.867], [7.836, 4.674, 12.627], [4.922, 2.18, 12.161], [7.72, 7.261, 13.313], [7.882, 5.614, 7.273], [3.874, 9.891, 6.298], [2.011, 6.292, 8.762], [2.164, 6.296, 12.536], [6.312, 6.325, 9.847], [5.508, 2.968, 6.13], [3.904, 7.908, 11.567], [10.183, 0.298, 5.663], [0.75, 9.684, 6.226], [4.953, 0.424, 5.595], [7.699, 7.161, 9.624], [9.308, 1.839, 7.611], [0.982, 5.382, 13.096], [10.023, 0.224, 10.13], [2.788, 3.072, 11.06], [0.666, 5.363, 5.154], [6.073, 1.426, 6.277], [3.725, 6.947, 6.46], [9.153, 5.271, 6.428], [5.13, 4.514, 8.268], [2.06, 4.854, 9.482], [1.396, 3.819, 10.54], [10.303, 4.247, 5.97], [4.221, 5.457, 6.002], [10.457, 3.379, 9.84], [0.887, 0.126, 9.227], [7.531, 0.667, 10.843], [6.244, 4.78, 9.378], [3.804, 10.355, 7.862], [9.989, 6.026, 13.132], [2.442, 7.147, 5.524], [4.506, 8.368, 6.223], [0.769, 9.697, 7.86], [0.193, 8.203, 5.76], [6.671, 9.816, 10.757], [6.109, 9.382, 12.25], [7.91, 7.113, 7.924], [4.909, 0.551, 8.811], [1.496, 8.748, 12.215], [7.689, 4.542, 8.494], [4.365, 1.903, 9.464], [3.37, 6.848, 8.056], [3.616, 10.28, 12.542], [8.68, 6.546, 10.796], [9.063, 0.562, 11.424], [0.899, 6.524, 23.407], [0.891, 2.522, 21.839], [0.899, 5.048, 22.023], [4.397, 1.27, 23.42], [7.685, 6.318, 18.384], [6.161, 9.701, 18.045], [2.649, 5.374, 23.839], [0.929, 7.8, 19.772], [0.718, 4.128, 17.924], [1.237, 8.804, 17.941], [6.146, 3.934, 22.313], [6.149, 0.122, 23.846], [0.895, 1.267, 23.419], [7.895, 10.301, 22.025], [10.206, 1.952, 15.076], [6.149, 8.703, 20.034], [2.638, 3.603, 20.197], [9.73, 1.67, 18.554], [4.57, 1.547, 16.474], [4.224, 7.312, 19.83], [7.897, 6.523, 23.41], [4.394, 7.771, 21.832], [0.897, 10.302, 22.018], [8.114, 7.851, 19.648], [2.646, 2.564, 23.794], [7.892, 2.524, 21.834], [5.28, 5.808, 19.548], [4.4, 7.765, 16.091], [6.15, 7.814, 23.787], [7.896, 1.272, 23.418], [4.398, 10.299, 22.03], [2.647, 3.932, 22.318], [7.752, 3.139, 14.911], [4.318, 8.383, 18.084], [8.019, 9.265, 18.29], [4.521, 3.252, 17.702], [6.147, 9.185, 22.315], [9.646, 9.188, 22.304], [10.1, 0.23, 14.083], [2.856, 10.12, 18.416], [8.381, 10.498, 15.099], [4.398, 6.518, 23.414], [2.641, 7.816, 23.784], [9.639, 2.568, 23.796], [7.893, 7.773, 21.825], [0.783, 2.791, 19.329], [2.262, 1.438, 18.809], [9.648, 5.379, 23.837], [4.396, 5.047, 22.024], [9.369, 1.835, 12.372], [9.647, 7.819, 23.774], [0.779, 7.806, 16.258], [4.394, 2.52, 21.834], [2.646, 9.185, 22.31], [3.67, 10.23, 16.537], [2.502, 6.972, 15.812], [9.613, 3.828, 20.146], [8.034, 3.707, 17.806], [4.22, 2.532, 19.623], [9.648, 0.124, 23.835], [6.147, 5.372, 23.838], [6.218, 8.694, 16.256], [2.658, 9.115, 20.191], [9.471, 5.194, 18.116], [2.642, 0.122, 23.838], [4.661, 0.574, 18.969], [7.896, 5.051, 22.022], [0.899, 7.773, 21.821], [6.144, 2.565, 23.788], [9.645, 3.936, 22.318], [9.732, 8.984, 20.267], [4.181, 4.123, 14.091], [0.407, 9.167, 14.961], [2.432, 6.545, 19.555], [4.876, 5.896, 16.42], [9.998, 6.392, 16.597], [6.132, 3.449, 13.549], [6.069, 3.307, 19.992], [7.156, 8.976, 14.309], [3.297, 2.147, 13.676], [1.211, 4.605, 14.463], [9.467, 3.459, 13.742], [9.906, 6.55, 19.535], [6.553, 1.047, 17.256], [8.07, 2.466, 19.628], [3.02, 4.586, 15.818], [4.778, 8.381, 14.109], [8.492, 1.784, 16.452], [9.102, 9.841, 12.493], [6.115, 4.865, 17.973], [2.903, 2.423, 15.724], [5.22, 1.641, 14.648]]}, "structure_after_r2SCAN": {"cell_angstrom": [10.5, 10.5, 29.0], "elements": "O Si O O O Si Si Si Si O O Si O O Si O O Si O O O Si O O O O O Si Si Si O O O O O Si O Si O Si O O O Si Si O O O Si Si O O Si O Si O O O O O O Si O O Si O O O O O O Si Hf O O Hf O Hf O Hf O O Hf O Hf O O O O O Hf Hf Hf O O Hf O O O Hf O Hf O Hf O O O O Hf Hf Hf Hf O Hf O O O Hf O O O O O Hf O Hf O O O O Hf O O O O Hf O O O O O Hf O O O O O O Lu O Lu Lu O Lu O O Lu Lu O Lu O Lu O O", "tags": "00010110100001111010110111100011010001011100000110011110100001100101011122221121112222111111222122112222111122111222211221212211111221112122221111111111111111111111", "positions_angstrom": [[9.705, 2.914, 5.236], [5.353, 4.503, 6.647], [2.316, 9.972, 5.761], [5.619, 3.95, 10.61], [0.91, 6.389, 7.577], [8.55, 6.111, 12.365], [4.599, 8.857, 12.552], [0.956, 6.766, 5.978], [2.352, 7.475, 11.493], [6.154, 0.969, 7.842], [7.594, 1.298, 5.674], [10.492, 2.656, 8.386], [0.578, 3.699, 7.291], [7.558, 8.71, 9.952], [4.439, 2.792, 10.743], [1.724, 7.266, 10.025], [2.112, 10.299, 10.272], [9.18, 1.547, 6.013], [5.32, 10.019, 9.94], [6.654, 5.392, 6.268], [0.777, 4.17, 11.941], [2.124, 10.176, 11.899], [1.204, 1.643, 8.764], [1.447, 0.802, 12.8], [7.959, 4.602, 12.549], [4.973, 2.091, 12.06], [7.744, 7.178, 13.223], [7.882, 5.614, 7.273], [3.874, 9.891, 6.298], [2.011, 6.292, 8.762], [2.24, 6.218, 12.481], [6.329, 6.329, 9.846], [5.508, 2.968, 6.13], [3.94, 7.85, 11.463], [10.183, 0.298, 5.663], [0.75, 9.684, 6.226], [4.953, 0.424, 5.595], [7.721, 7.158, 9.614], [9.308, 1.839, 7.611], [1.034, 5.337, 13.06], [10.037, 0.189, 10.089], [2.82, 3.071, 11.042], [0.666, 5.363, 5.154], [6.073, 1.426, 6.277], [3.725, 6.947, 6.46], [9.153, 5.271, 6.428], [5.13, 4.514, 8.268], [2.082, 4.84, 9.454], [1.42, 3.803, 10.511], [10.303, 4.247, 5.97], [4.221, 5.457, 6.002], [10.459, 3.396, 9.821], [0.908, 0.116, 9.218], [7.559, 0.658, 10.821], [6.25, 4.788, 9.377], [3.804, 10.355, 7.862], [10.079, 6.058, 13.052], [2.442, 7.147, 5.524], [4.506, 8.368, 6.223], [0.769, 9.697, 7.86], [0.193, 8.203, 5.76], [6.699, 9.811, 10.722], [6.146, 9.319, 12.19], [7.91, 7.113, 7.924], [4.909, 0.551, 8.811], [1.546, 8.692, 12.185], [7.689, 4.542, 8.494], [4.356, 1.922, 9.406], [3.37, 6.848, 8.056], [3.667, 10.201, 12.49], [8.732, 6.518, 10.733], [9.092, 0.513, 11.39], [0.906, 6.296, 23.242], [0.898, 2.294, 21.674], [0.906, 4.819, 21.858], [4.404, 1.042, 23.255], [7.727, 6.149, 18.181], [6.19, 9.537, 17.926], [2.656, 5.146, 23.674], [0.951, 7.582, 19.61], [0.738, 3.944, 17.755], [1.272, 8.598, 17.777], [6.154, 3.706, 22.148], [6.156, -0.106, 23.681], [0.902, 1.039, 23.254], [7.902, 10.073, 21.86], [10.268, 1.842, 15.016], [6.163, 8.54, 19.887], [2.639, 3.388, 20.028], [9.738, 1.481, 18.358], [4.613, 1.396, 16.351], [4.245, 7.133, 19.674], [7.904, 6.295, 23.245], [4.401, 7.543, 21.667], [0.904, 10.074, 21.853], [8.128, 7.645, 19.496], [2.653, 2.336, 23.629], [7.899, 2.296, 21.669], [5.395, 5.686, 19.458], [4.474, 7.571, 15.968], [6.157, 7.585, 23.622], [7.903, 1.044, 23.253], [4.405, 10.07, 21.866], [2.654, 3.704, 22.153], [7.809, 3.038, 14.824], [4.354, 8.207, 17.926], [8.035, 9.082, 18.161], [4.514, 3.102, 17.568], [6.154, 8.957, 22.15], [9.653, 8.96, 22.139], [10.164, 0.131, 14.025], [2.869, 9.922, 18.253], [8.459, 10.365, 15.032], [4.405, 6.29, 23.25], [2.648, 7.588, 23.62], [9.646, 2.34, 23.631], [7.9, 7.545, 21.66], [0.798, 2.604, 19.16], [2.248, 1.224, 18.636], [9.655, 5.15, 23.672], [4.403, 4.819, 21.859], [9.437, 1.771, 12.328], [9.654, 7.591, 23.61], [0.844, 7.645, 16.087], [4.401, 2.292, 21.669], [2.653, 8.956, 22.145], [3.76, 10.076, 16.398], [2.576, 6.821, 15.676], [9.629, 3.601, 19.985], [8.057, 3.531, 17.666], [4.226, 2.321, 19.488], [9.655, -0.104, 23.67], [6.154, 5.144, 23.673], [6.27, 8.546, 16.131], [2.671, 8.91, 20.024], [9.5, 5.029, 17.947], [2.65, -0.106, 23.673], [4.66, 0.392, 18.841], [7.904, 4.823, 21.857], [0.906, 7.545, 21.656], [6.151, 2.336, 23.624], [9.652, 3.708, 22.154], [9.752, 8.758, 20.097], [4.225, 4.014, 14.0], [0.532, 9.087, 14.855], [2.47, 6.347, 19.349], [4.946, 5.711, 16.32], [10.053, 6.25, 16.453], [6.189, 3.347, 13.488], [6.074, 3.117, 19.828], [7.198, 8.894, 14.225], [3.336, 2.029, 13.562], [1.244, 4.533, 14.412], [9.558, 3.382, 13.714], [9.929, 6.329, 19.39], [6.59, 0.908, 17.18], [8.075, 2.241, 19.474], [3.092, 4.43, 15.767], [4.81, 8.246, 14.004], [8.548, 1.648, 16.377], [9.139, 9.768, 12.424], [6.154, 4.667, 17.886], [2.94, 2.264, 15.591], [5.298, 1.518, 14.538]]}, "run_times": ["melt and quench of 2 cells with the learned potential PET-MAD, 64 runs (164 atoms): 2,737 to 4,659 s each on 4 vCPUs (AMD EPYC, Intel Xeon).", "r²SCAN relaxation, 128 runs (164 atoms): 130 to 1,307 s each on 16 vCPUs (AMD EPYC, Intel Xeon).", "HSE06 single point, 4 runs (164 atoms): 473 to 563 s each on 16 vCPUs (AMD EPYC)."]}